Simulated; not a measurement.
{"formula": "Cs2ReClF6", "space_group": "C2/m", "property": "effective masses", "method": {"name": "r²SCAN without spin–orbit coupling or phonons, as the bare bands' conductivity masses, averaged over each edge's carriers at 300 K", "program": "The DFT code and BoltzTraP2 26.3.1"}, "notes": ["A carrier's mass is the harmonic mean over directions.", "The distance to the next band is the least at one k-point, among the states within 0.1 eV of the edge.", "A density-of-states mass is that of one band with both spins which would hold as many carriers.", "Spin–orbit coupling on its heavy atoms can change the masses markedly.", "The moments are held in their order, which a real crystal may have lost at 300 K. Another order, even of nearly the same energy, can halve or double a heavy mass.", "Values are capped at 50 mₑ. A heavier mass is only rough, and the interpolation's noise can make it far too light.", "Coordinates of k are in the reciprocal axes of the conventional cell.", "The remaining notes are on the crystal's structure and ground state.", "The magnetic orders were compared without spin–orbit coupling, which is strong on Re, and can change which is lowest.", "r²SCAN can choose the wrong magnetic order, or give one to a crystal that really has none."], "caution": "Some of these results are doubtful; see the notes after them.", "structure": {"cell": {"a": 10.552, "b": 5.514, "c": 8.208, "beta": 111.33}, "sites": [["Cs", "4i", 0.2166, 0, 0.6736], ["Re", "2a", 0, 0, 0], ["Cl", "2d", 0, 0.5, 0.5], ["F", "4i", 0.1108, 0, 0.2474], ["F", "8j", 0.1118, 0.2398, 0.9629]], "relaxed_in": "r²SCAN", "starting_structure": "a calculated one from the Alexandria database"}, "values": {"electron_mass_mₑ": 7.1, "electron_masses_by_direction_mₑ": {"along b": 3.3, "along a": 8.3, "normal to the ab plane": "over 50"}, "electron_density_of_states_mass_mₑ": 5.2, "effective_density_of_conduction_states_at_300_K_per_cm3": 3e+20, "conduction_bottom_at": "Γ", "distance_to_the_next_conduction_band_of_its_spin_eV": 4.41, "distance_to_the_conduction_bottom_of_the_other_spin_eV": 0.83, "hole_mass_mₑ": 32, "hole_masses_by_direction_mₑ": {"at 10° from c": 18, "along b": 35, "at 10° from the normal to the bc plane": "over 50"}, "hole_density_of_states_mass_mₑ": 14, "effective_density_of_valence_states_at_300_K_per_cm3": 1.4e+21, "valence_top_at": "zone-boundary point k = (1, 0, −0.5)", "distance_to_the_next_valence_band_of_its_spin_eV": 0.0, "distance_to_the_valence_top_of_the_other_spin_eV": 0.33}, "ground_state": {"method": "r²SCAN", "program": "dft", "energy_above_hull_meV_per_atom": 44, "magnetic_order": "ferromagnetic", "kind_of_order_is_decided_in_this_method": false}, "notes_on_the_results": {"notes": ["Electrons, whose edge lies at Γ: 3.29 mₑ along b, 8.34 along a and 5700 normal to the ab plane, with a harmonic mean of 7.07. Their density-of-states mass, that of one band with both spins which would hold as many carriers as all their valleys do, is 5.17 mₑ. At the edge's own wavevector, the next band of its spin lies 4.47 eV higher. Among the states within 0.1 eV of the edge, that vertical distance falls to about 4.41 eV. The other spin's edge lies about 0.83 eV higher.", "Holes, whose edge lies at the zone-boundary point k = (1, 0, −0.5): 17.6 mₑ at 10° from c, 35.2 along b and 100 at 10° from the normal to the bc plane, with a harmonic mean of 31.7. Their density-of-states mass, that of one band with both spins which would hold as many carriers as all their valleys do, is 14.4 mₑ. At the edge's own wavevector, the next band of its spin lies 0.05 eV lower. Among the states within 0.1 eV of the edge, that vertical distance falls to zero. The other spin's edge lies about 0.33 eV lower.", "The gap of these bands, 0.47 eV, is well under HSE06's, 1.68, so their edges may be other states than the real ones, or have other shapes.", "The remaining notes are on the crystal's structure and ground state.", "The magnetic order is undecided, since the lowest states are too close to rank with confidence.", "Without a U, the gap in r²SCAN of a compound with moments on an open d shell can be several times too narrow."], "on_the_method": {"known_error": "We have no test on magnets or on bands as narrow as its electrons' and holes', whose masses depend strongly on the functional, and whose real carriers often hop as small polarons."}}, "run_times": {"this_property": ["r²SCAN single point with band energies, 4 runs (10 atoms, 196 k-points, spin-polarised): from 21 s (bands at 72 k-points) to 31 s (bands at 320 k-points) on 16 vCPUs (Intel Xeon), summing to 1.8 min.", "BoltzTraP2, band interpolation and Boltzmann transport (10 atoms, 5 bands, 324 irreducible k-points): 6 s on 4 vCPUs (AMD EPYC).", "Together these used 29 vCPU-minutes."]}}